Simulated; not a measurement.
{"formula": "KH3Se2O6", "space_group": "Pbcn", "property": "relaxed structure and ground state", "method": {"name": "PBE", "program": "VASP 6.6.1", "in_general": "The crystal is relaxed with density functional theory in VASP, a plane-wave PAW code, using PBE, a GGA functional, with spin. DFT starts from a learned potential's guess (PET-MAD or PET-OMat) where that lies near the starting structure, and from the starting structure too where the guess goes far. A few collinear magnetic orders are tried wherever a moment survives, and the relaxation keeps the starting symmetry unless such an order lowers it. All this is at 0 K, for perfectly ordered crystals, without zero-point energy, spin–orbit coupling, a Hubbard U or long-range dispersion forces. VASP gives the energies, forces and stresses, and our own optimiser moves the atoms and the cell, with the stress corrected for the finite cutoff.", "caveats": ["In the real crystal, the H of each of the shortest hydrogen bonds lies in one of two places at random. Here it lies midway between them."]}, "values": {"volume_Å3_per_atom": 14.89, "density_g_per_cm3": 2.75, "formation_energy_eV_per_atom": -1.051, "band_gap_eV": 4.68, "least_direct_gap_eV": 4.68, "magnetic_order": "none"}, "structure": {"cell": {"a": 16.555, "b": 6.568, "c": 6.575}, "sites": [["K", "4c", 0, 0.1956, 0.25], ["H", "4c", 0, 0.6259, 0.25], ["H", "8d", 0.1651, 0.0609, 0.5349], ["Se", "8d", 0.1464, 0.297, 0.7955], ["O", "8d", 0.0636, 0.3873, 0.6573], ["O", "8d", 0.1049, 0.1034, 0.9287], ["O", "8d", 0.2007, 0.1717, 0.5966]], "relaxed_in": "PBE", "starting_structure": "a calculated one from the Materials Project", "before_relaxation": {"space_group": "Pbcn", "cell": {"a": 16.252, "b": 6.403, "c": 6.478}, "sites": [["K", "4c", 0, 0.1886, 0.25], ["H", "4c", 0, 0.6233, 0.25], ["H", "8d", 0.172, 0.0585, 0.531], ["Se", "8d", 0.1502, 0.308, 0.7908], ["O", "8d", 0.0634, 0.3866, 0.6491], ["O", "8d", 0.1112, 0.1091, 0.9328], ["O", "8d", 0.2069, 0.1785, 0.5914]]}}, "notes_on_the_results": {"notes": ["Relaxed KH₃Se₂O₆: space group Pbcn, 48 atoms in the primitive cell, 14.89 Å³ per atom, 2.75 g/cm³", "Neighbours: K has 8 O at 2.80 to 3.14 Å. H1 has 2 O at 1.22 Å (172° apart). H2 has 1 O at 1.02 Å, and faces 1 O at 1.63 Å (O–H···O 176°). Se has 3 O (1 at 1.69, 1 at 1.75 and 1 at 1.79 Å) [SeO₃ trigonal pyramid]. O1 has 1 H at 1.22 Å, 1 Se at 1.75 Å and 2 K at 3.00 and 3.14 Å. O2 has 1 H at 1.63 Å on another atom, 1 Se at 1.69 Å and 2 K at 2.80 and 2.87 Å. O3 has 1 H at 1.02 Å and 1 Se at 1.79 Å.", "The strongest bonds, judged by their lengths, form layers, and the shortest contact between those is Se–O at 3.22 Å.", "Formation energy: −1.051 eV per atom, from bcc K (space group Im-3m), H₂ molecules, trigonal Se (space group P3_121) and O₂ molecules.", "Magnetism: no moments survive from a start with parallel spins.", "Band gap (PBE): 4.68 eV, direct, at Γ."]}, "run_times": {"this_calculation": ["The learned potential PET-MAD, first guess at the structure, which DFT may not use (48 atoms): 16 s on 4 vCPUs (AMD EPYC).", "VASP, PBE single point (48 atoms, 8 k-points, spin-polarised, light settings): 2.3 min on 32 vCPUs (Intel Xeon).", "The learned potential PET-OMat, finite-difference Hessian to precondition DFT's relaxation, 2 runs (48 atoms): 13 to 14 s each on 4 vCPUs (AMD EPYC).", "VASP, PBE relaxation, 2 runs (48 atoms): 16 min (32 k-points, 3 steps) and 26 min (8 k-points, 8 steps) on 32 vCPUs (AMD EPYC).", "VASP, PBE single point with band energies (48 atoms, 18 k-points, bands at 47 k-points): 9.0 min on 32 vCPUs (AMD EPYC).", "Together these used 28 vCPU-hours."]}}